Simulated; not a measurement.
{"formula": "ScSeBr", "space_group": "Pmmn", "property": "Bader charges", "method": {"name": "r²SCAN+rVV10, with Bader's analysis of the density", "program": "our DFT code", "known_error": "In our tests on over 100 crystals, our DFT code's and VASP's mean charges of an element differed by 0.01 e in the median, and by about 0.3 e at most, in perchlorates, where our DFT code's match a calculation with all the electrons."}, "notes": ["A Bader charge is not an oxidation state: in a salt it's usually smaller, and in an alloy it also counts how the atoms share the space.", "Our own script averages the atoms' charges, and gives any maximum of the density on a bond between two like atoms of a non-metal or metalloid to those atoms.", "The remaining notes are on the crystal's structure and ground state.", "The gap in r²SCAN+rVV10 is typically 20 to 30% too narrow, by our tests."], "values": {"mean_charges_e": {"Sc": 1.84, "Se": -1.19, "Br": -0.66}, "mean_basin_volumes_Å3": {"Sc": 10.5, "Se": 32.8, "Br": 36.7}}, "structure": {"origin_choice": 2, "cell": {"a": 3.82, "b": 5.36, "c": 7.816}, "sites": [["Sc", "2a", 0.25, 0.25, 0.1339], ["Se", "2b", 0.25, 0.75, 0.1093], ["Br", "2b", 0.25, 0.75, 0.6301]], "relaxed_in": "r²SCAN+rVV10", "starting_structure": "a calculated one, made by putting other elements into a structure from the Materials Project or the Crystallography Open Database and relaxing it with the learned potential PET-OMat"}, "ground_state": {"method": "r²SCAN+rVV10", "program": "our DFT code", "energy_above_hull_meV_per_atom": 2, "magnetic_order": "none"}, "run_times": {"this_property": ["Our DFT code, r²SCAN+rVV10 single point with Bader charges (6 atoms, 240 k-points): 16 s on 4 vCPUs (Intel Xeon)."]}}